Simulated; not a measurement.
{"material": "amorphous Ga₅₉Sn₃₃In₈ oxide", "family": "amorphous oxide semiconductors", "design": {"base": "Ga", "second": "In", "second_percent": 8, "third": "Sn", "third_percent": 33, "fourth": null, "fourth_percent": 0}, "nominal_atomic_percent": {"Ga": 22.14, "In": 3.0, "O": 62.48, "Sn": 12.38}, "method": "One cell of this glass, which learned potentials quenched from the melt and DFT then relaxed. One cell's values scatter about the glass's. Springs kept the hot anions from pairing. So fast a quench leaves more disorder than a real glass has, and the composition may really crystallise or unmix. VASP then calculated the cells in r²SCAN+rVV10 at one k-point, without spin. A cell counts as relaxed if no force is over 0.15 eV/Å. A learned potential proposes how the ions follow a strain or a field, and directions in which it slides are pinned. That can leave one cell's modulus a fifth too high. The moduli are Voigt's averages, an upper bound. Neighbours are counted within 1.32 times the cation's usual distance to its three nearest anions, and their means are over the cations. The mean bond length averages each kind of bond's median. The formation energy is from the elements' crystals and molecules, whose runs had their own cutoff and k-meshes, with no correction. The electrons' responses are plain r²SCAN's. The spectrum is of independent electrons on a finer mesh, with the empty bands raised by HSE06's shift. Tauc's line is fitted where α is 30,000 to 200,000 per cm, and no gap is given where it ends well below the cells' lowest transitions. The index is at 633 nm, from ε∞ in a finite field, with that spectrum's dispersion.", "check_against_measurements": {"summary": "Against measurements on dense films and bulk glasses of oxides and oxynitrides, this method's mean error, and its root-mean-square error in a change, were: density 1% low and 5% (45 cases); Young's modulus 18% low and 21% (29 cases); index 1% high and 3% (34 cases); dielectric constant κ 3% low and 37% (76 cases); Tauc gap 13% low and 23% (31 cases, and 1 with no value). Over amorphous materials of all sorts, they were 1% high and 2% for 50 bond lengths, and 1% high and 13% for 53 coordination numbers. No formation energy or thermal conductivity was compared.", "properties": {"density": {"bar": "met", "least_change_taken_as_resolved": "12%"}, "Young's modulus": {"bar": "missed, with an error in a change of 21% (23% among films), against a bar of 11% and 64% for predicting no change", "least_change_taken_as_resolved": "26%"}, "refractive index": {"bar": "missed, with an error in a change of 4.1% among films, against a bar of 3.5% and 19% for predicting no change", "least_change_taken_as_resolved": "7%"}, "dielectric constant κ": {"bar": "missed, with an error in a change of 37% (45% among films), against a bar of 15% and 90% for predicting no change", "least_change_taken_as_resolved": "57%"}, "mean bond length": {"bar": "missed, with an error in a change of 2.7% among films, against a bar of 2% and 22% for predicting no change", "least_change_taken_as_resolved": "4%"}, "mean coordination number": {"bar": "missed, with an error in a change of 13% (15% among films), against a bar of 10% and 69% for predicting no change", "least_change_taken_as_resolved": "17%"}}}, "atoms_in_the_cell": {"Ga": 23, "In": 3, "O": 65, "Sn": 13}, "density_g_per_cm3": 5.806, "youngs_modulus_gpa": 109.224, "mean_coordination": 4.974, "mean_bond_length_angstrom": 1.979, "formation_energy_ev_per_atom": -1.875, "bulk_modulus_gpa": 98.394, "shear_modulus_gpa": 41.53, "failures": [], "structure_from_the_learned_potential": {"cubic_cell_side_angstrom": 10.925, "positions_angstrom": {"Ga": [[6.044, 4.521, 1.791], [4.405, 10.582, 2.244], [7.225, 3.99, 6.002], [6.165, 10.298, 7.157], [7.921, 9.526, 1.421], [10.743, 10.882, 7.584], [1.804, 6.254, 4.296], [0.663, 4.224, 7.18], [3.406, 9.249, 5.803], [7.145, 1.533, 1.708], [3.14, 3.452, 3.08], [2.194, 1.564, 5.918], [9.792, 5.778, 5.391], [2.787, 6.546, 7.407], [3.987, 4.275, 5.711], [6.258, 9.031, 4.323], [4.172, 2.361, 0.252], [2.211, 0.719, 9.236], [2.607, 7.534, 1.258], [4.689, 2.228, 7.982], [8.648, 5.827, 8.42], [6.142, 10.64, 10.463], [8.086, 1.586, 7.984]], "In": [[0.447, 9.822, 0.161], [9.857, 2.128, 5.166], [5.264, 1.416, 4.748]], "O": [[4.525, 3.46, 1.869], [3.141, 4.94, 4.187], [0.798, 10.797, 1.998], [7.054, 5.226, 7.376], [8.277, 1.818, 9.926], [7.777, 7.573, 7.823], [8.403, 0.301, 1.76], [4.729, 10.025, 4.156], [6.463, 2.602, 8.284], [5.958, 1.521, 0.072], [5.255, 10.132, 8.937], [6.018, 5.763, 3.003], [10.001, 1.712, 8.01], [3.113, 5.671, 0.836], [10.47, 2.761, 0.896], [3.044, 9.203, 2.2], [9.128, 5.91, 2.148], [0.227, 5.222, 0.765], [10.03, 9.077, 7.176], [2.381, 3.048, 0.186], [1.069, 7.782, 0.13], [7.396, 8.49, 2.908], [0.649, 3.887, 9.027], [3.31, 2.171, 4.462], [1.58, 5.645, 6.405], [8.245, 4.924, 4.757], [7.403, 10.015, 5.409], [9.024, 7.368, 4.969], [5.735, 9.926, 1.171], [1.622, 0.582, 7.51], [9.931, 5.182, 7.108], [1.349, 3.146, 2.731], [2.397, 9.985, 9.993], [0.757, 2.834, 5.956], [9.389, 2.809, 3.371], [0.762, 1.134, 10.326], [9.645, 8.796, 1.08], [10.555, 9.149, 3.831], [1.436, 7.217, 2.708], [5.615, 3.488, 5.295], [3.805, 1.514, 9.409], [8.708, 4.303, 9.527], [0.149, 5.273, 4.17], [2.276, 10.612, 5.12], [5.116, 8.889, 6.567], [6.421, 5.445, 0.136], [7.372, 3.325, 1.286], [4.056, 7.823, 0.031], [5.115, 7.18, 8.767], [9.439, 7.068, 9.688], [6.364, 7.301, 5.016], [2.413, 7.965, 4.913], [7.749, 10.673, 7.987], [2.811, 5.801, 9.124], [3.329, 3.011, 6.963], [2.759, 8.386, 7.578], [3.335, 1.049, 1.442], [4.318, 5.883, 6.578], [10.304, 10.161, 9.352], [10.223, 0.238, 5.759], [4.847, 3.834, 9.946], [8.084, 2.382, 6.235], [5.076, 0.81, 6.698], [5.797, 1.116, 2.872], [7.584, 9.454, 10.443]], "Sn": [[6.024, 6.964, 6.955], [1.516, 9.342, 3.508], [1.765, 4.795, 10.505], [9.34, 9.363, 5.323], [7.692, 6.557, 3.57], [6.938, 3.436, 10.139], [4.63, 5.914, 10.304], [3.815, 8.8, 9.249], [10.129, 2.593, 9.855], [1.317, 1.678, 1.335], [10.402, 4.191, 2.454], [10.18, 6.969, 0.68], [8.784, 8.953, 8.895]]}}, "structure_relaxed_by_dft": {"cubic_cell_side_angstrom": 10.902, "positions_angstrom": {"Ga": [[6.049, 4.531, 1.778], [4.399, 10.561, 2.247], [7.205, 3.971, 6.014], [6.145, 10.288, 7.14], [7.91, 9.495, 1.419], [10.737, 10.85, 7.559], [1.78, 6.239, 4.281], [0.668, 4.192, 7.164], [3.384, 9.245, 5.794], [7.187, 1.554, 1.737], [3.132, 3.45, 3.057], [2.19, 1.559, 5.888], [9.78, 5.751, 5.385], [2.752, 6.557, 7.381], [3.952, 4.275, 5.695], [6.229, 9.017, 4.313], [4.172, 2.354, 0.259], [2.214, 0.721, 9.215], [2.605, 7.514, 1.261], [4.67, 2.261, 7.974], [8.634, 5.808, 8.408], [6.157, 10.632, 10.443], [8.08, 1.566, 7.962]], "In": [[0.457, 9.79, 0.151], [9.823, 2.121, 5.144], [5.286, 1.435, 4.744]], "O": [[4.536, 3.456, 1.855], [3.134, 4.949, 4.153], [0.799, 10.765, 1.998], [7.026, 5.205, 7.394], [8.27, 1.786, 9.908], [7.767, 7.555, 7.798], [8.424, 0.292, 1.759], [4.7, 10.016, 4.15], [6.46, 2.603, 8.258], [5.964, 1.54, 0.084], [5.247, 10.124, 8.919], [5.992, 5.779, 2.989], [9.999, 1.724, 7.976], [3.116, 5.65, 0.847], [10.429, 2.737, 0.899], [3.034, 9.177, 2.192], [9.091, 5.89, 2.142], [0.227, 5.194, 0.77], [10.029, 9.034, 7.154], [2.374, 3.047, 0.204], [1.077, 7.743, 0.105], [7.384, 8.472, 2.909], [0.656, 3.882, 9.014], [3.323, 2.187, 4.459], [1.553, 5.639, 6.37], [8.219, 4.903, 4.756], [7.379, 10.011, 5.399], [9.013, 7.348, 4.969], [5.734, 9.902, 1.172], [1.64, 0.57, 7.485], [9.901, 5.138, 7.102], [1.327, 3.123, 2.744], [2.405, 9.971, 9.996], [0.751, 2.822, 5.914], [9.307, 2.781, 3.347], [0.761, 1.133, 10.304], [9.642, 8.774, 1.076], [10.512, 9.132, 3.809], [1.391, 7.204, 2.69], [5.591, 3.498, 5.294], [3.808, 1.516, 9.408], [8.705, 4.279, 9.519], [0.137, 5.232, 4.139], [2.254, 10.606, 5.09], [5.097, 8.872, 6.546], [6.426, 5.451, 0.118], [7.398, 3.344, 1.282], [4.061, 7.808, 0.043], [5.111, 7.178, 8.751], [9.432, 7.043, 9.677], [6.349, 7.283, 5.013], [2.386, 7.95, 4.906], [7.744, 10.631, 7.97], [2.8, 5.806, 9.101], [3.282, 3.032, 6.971], [2.741, 8.401, 7.569], [3.327, 1.053, 1.462], [4.295, 5.887, 6.565], [10.286, 10.15, 9.33], [10.199, 0.233, 5.737], [4.837, 3.842, 9.9], [8.042, 2.34, 6.2], [5.042, 0.824, 6.69], [5.818, 1.118, 2.875], [7.574, 9.41, 10.415]], "Sn": [[6.008, 6.948, 6.946], [1.499, 9.327, 3.498], [1.768, 4.791, 10.484], [9.313, 9.343, 5.313], [7.675, 6.542, 3.577], [6.935, 3.417, 10.117], [4.628, 5.91, 10.28], [3.815, 8.791, 9.242], [10.112, 2.584, 9.831], [1.309, 1.668, 1.337], [10.351, 4.158, 2.443], [10.172, 6.944, 0.698], [8.782, 8.923, 8.872]]}}, "run_times": ["melt and quench on the learned potential PET-MAD-S 1.6 (with VASP's single points, to correct its pressure), 6 runs (96 to 104 atoms): 2,915 to 5,508 s each on 16 vCPUs (AMD EPYC, Intel Xeon).", "r²SCAN+rVV10 relaxation in VASP, 6 runs (96 to 104 atoms): 606 to 3,387 s each on 16 vCPUs (AMD EPYC, Intel Xeon).", "r²SCAN response to a field in VASP, 4 runs (96 to 104 atoms): 2,799 to 3,646 s each on 16 vCPUs (AMD EPYC).", "r²SCAN+rVV10 force constants in VASP, 4 runs (96 to 104 atoms): 1,412 to 2,244 s each on 16 vCPUs (AMD EPYC, Intel Xeon).", "r²SCAN+rVV10 elastic constants in VASP, 6 runs (96 to 104 atoms): 2,354 to 3,216 s each on 16 vCPUs (AMD EPYC, Intel Xeon).", "HSE06 levels in VASP, 4 runs (96 to 104 atoms): 335 to 480 s each on 16 vCPUs (AMD EPYC, Intel Xeon).", "r²SCAN optical spectrum in VASP, 4 runs (96 to 104 atoms): 1,348 to 2,592 s each on 16 vCPUs (AMD EPYC, Intel Xeon)."]}